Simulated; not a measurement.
{"formula": "Cu2ZnGeS4", "space_group": "Pmn2_1", "property": "point defect", "of": {"defect": "Al on Ge's site"}, "method": {"name": "r²SCAN supercell at one k-point, searched from several starting structures in PBEsol, corrected for its size, and set against HSE06's band edges", "program": "VASP 6.6.1, with our DFT code for the band edges and the permittivity, and pydefect 0.10.1 for the correction", "known_error": "Twenty-four acceptors' levels were 0.26 eV from measured ones on average, and mostly too deep; formation energies were 0.5 eV off for Schottky and Frenkel pairs, nearly all in halides, and a like calculation of neutral oxygen vacancies was 0.8 eV off."}, "notes": ["Charges from +1 to −1 were calculated, in a supercell of 64 atoms whose images lie 11.6 Å apart. There, at one mean-value k-point, away from Γ, VASP relaxed six defect structures with PBEsol, and then, with r²SCAN, the best at each charge that the defect held. A relaxation stops, often at its first step in the second functional, once it is predicted to gain under 4 meV more in the first or 8 meV in the second, and that gain is counted. One that runs out of steps may have up to 50 meV left. The size correction (after Kumagai and Oba) uses a static permittivity of 9.3 to 10.2 by axis.", "Only the nearest neighbours are listed, so longer bonds may be left out.", "The remaining notes are on the crystal's structure and ground state.", "A real form can lie above another if it is made at high pressure or temperature. DFT can also misrank two forms, as r²SCAN puts rutile above anatase, and hcp Co above bcc.", "r²SCAN puts Cu's and Ag's filled d levels too high, so such a compound's gap is typically 0.6 to 1.1 eV too narrow, and can close."], "caution": "The crystal's structure or ground state is in some doubt; see the notes after the results.", "structure": {"cell": {"a": 7.414, "b": 6.482, "c": 6.17}, "sites": [["Cu", "4b", 0.2492, 0.17, 0], ["Zn", "2a", 0, 0.3437, 0.4924], ["Ge", "2a", 0, 0.6672, 0.9924], ["S", "2a", 0, 0.341, 0.8723], ["S", "2a", 0, 0.678, 0.3571], ["S", "4b", 0.2441, 0.8379, 0.8686]], "relaxed_in": "r²SCAN", "starting_structure": "a calculated one from the Materials Project"}, "values": {"host_band_gap_eV": 1.77, "stable_charges": [0, -1], "transition_levels": [{"charges": "0/-1", "above_valence_band_eV": 0.09, "below_conduction_band_eV": 1.68, "kind": "shallow acceptor"}], "formation_energy_with_fermi_level_at_valence_band_top_eV": {"0": 0.97, "-1": 1.06}, "formation_energy_with_fermi_level_in_mid_gap_eV": 0.17, "growth_for_these_energies": {"favours_the_defect": "most", "chemical_potentials_from_elements_at_0_K_eV": {"Al": -2.32, "Ge": 0.0}, "in_equilibrium_with": ["solid ZnS from the Materials Project", "solid Cu₅Ge₂S₇ (structure by analogy)", "solid CuAlS₂ from the Materials Project"]}}, "ground_state": {"method": "r²SCAN", "program": "our DFT code", "energy_above_hull_meV_per_atom": 6, "magnetic_order": "none"}, "notes_on_the_results": {"notes": ["Aligned by the mean electrostatic potential, HSE06's valence-band top lies 0.67 eV below r²SCAN's, and its conduction-band bottom 0.17 eV above r²SCAN's, whose gap is 0.93 eV with the supercell's settings. Unless it is said below, a deep level stays put while those edges move, so its depth changes by that edge's shift.", "The level (0/−1) is shallow: no deeper state of its hole was found by a search that began in PBEsol, and a hydrogen-like model with a calculated band mass of 0.64 free-electron masses binds it by roughly 0.091 eV.", "At a charge of −1, it has 4 S at 2.24 Å, where Ge had 4 S at 2.25 Å.", "With the Fermi level less than 0.71 eV below the conduction-band bottom its energy is below zero, so it would form until it had pushed the Fermi level back.", "The remaining notes are on the crystal's structure and ground state.", "The crystal lies 6 meV per atom above another structure of this formula, one from our own calculations in space group I-4."]}, "run_times": {"this_property": ["Our DFT code, r²SCAN single point (16 atoms, 36 k-points): 16 s on 4 vCPUs (AMD EPYC).", "Our DFT code, HSE06 single point with band energies (16 atoms, 54 k-points, bands at 1 k-point): 2.0 min on 16 vCPUs (AMD EPYC).", "Our DFT code, r²SCAN single point with band energies (16 atoms, 64 k-points, bands at 4 k-points): 22 s on 4 vCPUs (AMD EPYC).", "Our DFT code, r²SCAN DFPT Γ-point phonons, permittivity and Born charges with their ground state (16 atoms, 96 k-points, 294-point k-mesh for the density and further k-points of its own for the field's response): 3.4 min on 16 vCPUs (AMD EPYC).", "pydefect, finite-size charge corrections, 5 runs: 2 to 3 s each on 4 vCPUs, summing to 13 s.", "Its runs, timed or not, include those on the perfect crystal, and any on an element, but not those behind its hull of competing phases."]}}